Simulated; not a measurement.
{"formula": "Cu8AuAl2", "space_group": "C2/m", "property": "plasma frequency and Fermi velocity", "method": {"name": "r²SCAN", "program": "The DFT code and BoltzTraP2 26.3.1", "known_error": "In our tests on 28 metals, its plasma frequencies missed the measured ones by 13% in the median and were mostly too high, most of all in the magnets Fe and FeSn, at 1.7 and 2.6 times the measured."}, "notes": ["BoltzTraP2 interpolated the bands from 3128 irreducible k-points. The sums over the Fermi surface are at 300 K, without spin–orbit coupling. The plasma frequency is Drude's, unscreened. All electrons are taken to have one mean free path λ, which isn't calculated. Correlations that make electrons heavier are left out."], "values": {"plasma_frequency_eV": 6.92, "rms_fermi_velocity_1e5_m_per_s": 8.98, "resistivity_times_mean_free_path_1e-16_ohm_m2": 9.74, "lowest_plasma_frequency_eV": 6.6, "highest_plasma_frequency_eV": 7.25, "resistivity_times_mean_free_path_along_best_axis_1e-16_ohm_m2": 9.06, "resistivity_times_mean_free_path_along_worst_axis_1e-16_ohm_m2": 10.6}, "structure": {"cell": {"a": 13.233, "b": 3.684, "c": 5.921, "beta": 106.85}, "sites": [["Cu", "4i", 0.0929, 0, 0.4613], ["Cu", "4i", 0.1824, 0, 0.9098], ["Cu", "4i", 0.3573, 0, 0.8045], ["Cu", "4i", 0.4551, 0, 0.2821], ["Au", "2a", 0, 0, 0], ["Al", "4i", 0.2763, 0, 0.3496]], "relaxed_in": "r²SCAN", "starting_structure": "a calculated one from the Alexandria database"}, "ground_state": {"method": "r²SCAN", "program": "dft", "energy_above_hull_meV_per_atom": 39, "magnetic_order": "none"}, "notes_on_the_results": {"notes": ["The plasma frequency is 7.25 eV along b, 6.90 at 19° from the normal to the ab plane and 6.60 at 19° from a, with a root mean square of 6.92. On their own k-mesh, these sums have 0.29 states per eV and atom at the Fermi level.", "The resistivity times λ is 9.06 × 10⁻¹⁶ Ω m² along b, 9.67 at 15° from the normal to the ab plane and 10.6 at 15° from a, with a harmonic mean of 9.74."]}, "run_times": {"this_property": ["r²SCAN single point with band energies, 11 runs (11 atoms, 360 k-points): from 12 s (bands at 168 k-points) to 21 s (bands at 782 k-points) on 16 vCPUs (AMD EPYC), summing to 3.3 min.", "BoltzTraP2, band interpolation and Boltzmann transport, 4 runs (11 atoms, 7 bands): from 13 s (168 irreducible k-points) to 72 s (3,128 irreducible k-points) on 4 vCPUs (Intel Xeon), summing to 2.1 min.", "Together these used 61 vCPU-minutes."]}}